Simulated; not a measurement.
{"formula": "MnN", "space_group": "P-1", "property": "band gap and magnetic moments under pressure", "method": {"name": "r²SCAN, from cells of slightly less and more volume with the shape and atoms relaxed, at 0 K", "program": "dft", "known_error": "In our tests of r²SCAN on nine mostly stiff crystals without moments, the gap's dE/d ln V was on average 1.0 eV from the measured one and its dE/dP 7 meV per GPa, though a soft crystal's error per GPa can be many times that, and those tests say nothing of a magnet's slopes."}, "notes": ["The remaining notes are on the crystal's structure and ground state.", "r²SCAN can choose the wrong magnetic order, or give one to a crystal that really has none."], "caution": "The crystal's structure or ground state is in some doubt; see the notes after the results.", "values": {"gap_slope_with_pressure_meV_per_GPa": 19.0, "gap_slope_with_log_volume_eV": -1.54, "least_direct_gap_slope_with_log_volume_eV": -2.3, "log_moment_slope_with_log_volume": 0.34, "hydrostatic_bulk_modulus_GPa": 81.0}, "measured": ["Measured on MnN (I4/mmm): bulk modulus 173 GPa (powder, X-ray diffraction in a diamond anvil cell)."], "structure": {"cell": {"a": 3.914, "b": 5.124, "c": 5.234, "alpha": 85.98, "beta": 68.38, "gamma": 68.37}, "sites": [["Mn", "2i", 0.1248, 0.2082, 0.044], ["Mn", "2i", 0.3137, 0.5757, 0.3141], ["N", "2i", 0.1818, 0.4438, 0.691], ["N", "2i", 0.3627, 0.7981, 0.9773]], "relaxed_in": "r²SCAN", "starting_structure": "a calculated one from the Alexandria database"}, "ground_state": {"method": "r²SCAN", "program": "dft", "energy_above_hull_meV_per_atom": 68, "band_gap_eV": 0.55, "magnetic_order": "antiferromagnetic"}, "notes_on_the_results": {"notes": ["With 2% less and more volume (steps of 0.02 in ln V), and the shape and atoms relaxed, in the same magnetic order, the pressure changes by +1.61 and −1.62 GPa, which is a bulk modulus of 81.0 GPa. Each 1% of volume changes a by 0.07%, b by 0.31% and c by 0.48%, and the angles too.", "The r²SCAN gap changes by +34 meV when squeezed and by −28 meV when stretched, so dE/d ln V is −1.54 eV and dE/dP is 19.0 meV per GPa.", "The least direct gap changes by +50 meV when squeezed and by −42 meV when stretched, so its dE/d ln V is −2.30 eV and its dE/dP is 28.4 meV per GPa.", "The integral of the spin density's size, which is 1.81 μB per atom, changes by −0.69% when squeezed and by +0.66% when stretched, so d ln m/d ln V is 0.34.", "The remaining notes are on the crystal's structure and ground state.", "The crystal's relaxation began in space group I4/m with 8 atoms in the primitive cell, and didn't keep that symmetry.", "The crystal lies 68 meV per atom above another structure of this formula, one from the Materials Project in space group Fm-3m.", "Without a U, the gap in r²SCAN of a compound with moments on an open d shell can be several times too narrow."]}, "run_times": {"this_property": ["r²SCAN relaxation in a fixed cell, 11 runs (16 atoms, 240 k-points, spin-polarised): from 22 s (5 steps) to 1.8 min (6 steps) on 16 vCPUs, summing to 8.8 min.", "r²SCAN single point with band energies, 3 runs (16 atoms, 240 k-points, spin-polarised): from 15 s to 37 s (both of those: bands at 95 k-points) on 16 vCPUs, summing to 69 s.", "Together these used 2.7 vCPU-hours."]}}